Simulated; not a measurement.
{"formula": "Sr2MnZrS5", "space_group": "Cmc2_1", "property": "surface energy and band edges", "of": {"face": "(0 1 0)", "termination": "half a plane of S, with MnS at 1.05 Å beneath it as cut"}, "method": {"name": "r²SCAN on a slab, with HSE06 for the band edges that are marked so", "program": "dft", "known_error": "Magnets with a gap are untested, and on ten faces of other crystals ionisation energies were on average 0.8 eV too low in r²SCAN and 0.4 eV off in HSE06, and up to 1.7 and 1.1 too low."}, "notes": ["The slab was started in the crystal's magnetic order, and no other was tried at the face.", "The band edges are the crystal's own, and leave out the face's states in the gap.", "The moments are sizes, for each element's outermost atoms, however deep those lie. Each is within a sphere whose radius is about 0.4 of its atom's shortest bond, so a change in that bond at the face changes the value by that alone.", "The cut leaves half of one plane on each side, and a face that ends in a whole plane can have very different values.", "The cut breaks 12.2 Sr–S (2.94 to 3.20 Å) bonds per nm², for the two new faces together.", "The slab's atoms weren't shaken in DFT, so any distortion that orders the orbitals at the face may have been missed. In our tests with a U on six faces whose ions have a choice of orbitals, shaking lowered two surface energies, by 12 and 23%.", "The slab is bare and stoichiometric. A learned potential (PET-OMat) chose its cut and starting positions, from which r²SCAN relaxed it, with its middle held. A reconstruction may have been missed.", "The remaining notes are on the crystal's structure and ground state.", "r²SCAN can choose the wrong magnetic order, or give one to a crystal that really has none."], "caution": "Some of these results are doubtful; see the notes after them.", "values": {"surface_energy_J_per_m2": 0.62, "ionisation_energy_eV": 6.17, "electron_affinity_eV": 5.11, "ionisation_energy_hse06_eV": 6.73, "electron_affinity_hse06_eV": 5.0, "gap_at_face_eV": 0.24, "filled_surface_states_above_valence_top_eV": 0.81, "tensile_surface_stress_averaged_over_directions_N_per_m": 0.6, "outer_atoms_move_out_from_slab_middle_A": {"S": -0.05}, "moment_within_spheres_of_topmost_atoms_μB": {"Mn": 4.04}, "their_moment_within_spheres_in_the_crystal_μB": {"Mn": 4.02}}, "structure": {"cell": {"a": 3.927, "b": 17.093, "c": 12.513}, "sites": [["Sr", "4a", 0, 0.102, 0], ["Sr", "4a", 0, 0.127, 0.3634], ["Mn", "4a", 0, 0.4418, 0.2301], ["Zr", "4a", 0, 0.2127, 0.6528], ["S", "4a", 0, 0.062, 0.6238], ["S", "4a", 0, 0.2803, 0.014], ["S", "4a", 0, 0.3033, 0.2914], ["S", "4a", 0, 0.3581, 0.6743], ["S", "4a", 0, 0.501, 0.3972]], "relaxed_in": "r²SCAN", "starting_structure": "a calculated one from the Alexandria database", "slab": {"atoms": 108, "thickness_A": 25.6, "surface_cell": {"a": 7.86, "b": 12.51, "gamma": 90.0}}}, "ground_state": {"method": "r²SCAN", "program": "dft", "energy_above_hull_meV_per_atom": 19, "magnetic_order": "antiferromagnetic"}, "notes_on_the_results": {"notes": ["Another cut of this face, which the learned potential puts about as low or lower, wasn't calculated to the end or failed a check.", "The remaining notes are on the crystal's structure and ground state.", "Without a U, the gap in r²SCAN of a compound with moments on an open d shell can be several times too narrow."]}, "run_times": {"this_property": ["The learned potential PET-OMat, first guess at the structure, which DFT may not use (36 atoms): 10 s on 4 vCPUs (AMD EPYC).", "The learned potential PET-OMat, screening and relaxations of candidate slabs, 7 runs: from 11 s (at most 96 atoms) to 4.6 min (at most 200 atoms, 7 faces) on 16 vCPUs, summing to 16 min.", "r²SCAN relaxation in a fixed cell, 6 runs (spin-polarised, cell with vacuum): from 59 s (72 atoms, 6 k-points, 5 steps) to 11 min (108 atoms, 6 k-points, 6 steps) on 16 vCPUs, summing to 23 min.", "r²SCAN single point, 23 runs (spin-polarised): from 17 s (36 atoms, 18 k-points) to 9.7 min (72 atoms, 49 k-points, cell with vacuum) on 16 vCPUs, summing to 64 min.", "r²SCAN single point, 4 runs (spin-polarised, cell with vacuum): from 7.2 min (108 atoms, 28 k-points) to 24 min (144 atoms, 21 k-points) on 32 vCPUs (Intel Xeon), summing to 54 min.", "r²SCAN single point with band energies, 4 runs (spin-polarised): from 12 s (36 atoms, 8 k-points, bands at 1 k-point) to 8.6 min (108 atoms, 9 k-points, bands at 14 k-points, cell with vacuum) on 16 vCPUs (AMD EPYC), summing to 22 min.", "HSE06 single point (36 atoms, 8 k-points, spin-polarised): 68 s on 32 vCPUs (Intel Xeon).", "HSE06 single point, 2 runs (72 atoms, spin-polarised, cell with vacuum): 11 min (6 k-points) and 16 min (4 k-points) on 16 vCPUs.", "Together these used 70 vCPU-hours.", "These runs were for 9 cuts of its faces together."]}}